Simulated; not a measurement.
{"material": "Nb3B4", "structure_type": "space group Immm", "space_group": "Immm (71)", "method": "Plane-wave PAW DFT, on a perfect, fully ordered crystal. r²SCAN, PBEsol and RPBE each relaxed it at 0 K within its space group, and searched its primitive cell for a lower electronic or magnetic state. Each keeps its own lattice. The main method is r²SCAN, whose lattice and moments any further method takes, with no such search. Spin–orbit coupling is left out unless it's named. Each film or square line is a flawless single crystal at 295 K, with the bulk's bands, and with walls that are assumed to scatter every electron diffusely. Grain boundaries, liners, surface states and confinement are left out, so the narrowest widths only show that model's limit. It's solved in the relaxation-time approximation, in which each state takes the transport time of the nearest patch of the Fermi surface in the bulk's full Boltzmann solution for scattering by phonons. A mean is over 192 evenly spread orientations, as for long grains in series.", "lab_check": "This model passed its lab check on elemental metals' films. With diffuse faces the main method differed from 16 measured rises in resistivity of thin single-crystal films, of 6 elemental metals and nearly all from one laboratory, by 39% on average (12 too low), where our limit for passing is 50%, and gave about half of the one magnet's. It differed from 12 less certain values by a factor of 1.5 on average. An earlier study of this model missed a stricter limit on more films. Lines are unchecked. No compound has a firm check.", "conventional_cell_by_method": {"r²SCAN": {"a_A": 3.1442, "b_A": 3.3039, "c_A": 14.0933}, "PBEsol": {"a_A": 3.1309, "b_A": 3.2798, "c_A": 14.0311}, "RPBE": {"a_A": 3.1631, "b_A": 3.3248, "c_A": 14.1851}}, "primitive_cell_in_r²SCAN": {"vectors_A": [[-1.5721, 1.6519, 7.0466], [1.5721, -1.6519, 7.0466], [1.5721, 1.6519, -7.0466]], "fractional_sites": [["Nb", 0.0, 0.0, 0.0], ["Nb", 0.1849, 0.6849, 0.5], ["Nb", 0.8151, 0.3151, 0.5], ["B", 0.4358, 0.4358, 0.0], ["B", 0.5642, 0.5642, 0.0], ["B", 0.3677, 0.8677, 0.5], ["B", 0.6323, 0.1323, 0.5]]}, "largest_difference_from_a_fuller_solution_on_the_Cartesian_axes_at_5_to_20_nm_percent": {"r²SCAN": 1.3, "PBEsol": 0.8, "RPBE": 1.0, "r²SCAN with spin–orbit coupling": 1.3}, "widths_nm": [2, 3, 4, 5, 7, 10, 15, 20, 30, 50], "mean_resistivity_uohm_cm": {"r²SCAN": {"bulk": 9.81, "film": [32.4, 25.7, 22.1, 19.8, 17.1, 14.9, 13.2, 12.3, 11.4, 10.7], "line": [61.2, 44.4, 35.8, 30.6, 24.7, 20.1, 16.5, 14.8, 13.0, 11.6]}, "PBEsol": {"bulk": 8.96, "film": [30.7, 24.3, 20.8, 18.7, 16.0, 14.0, 12.3, 11.4, 10.5, 9.86], "line": [59.0, 42.6, 34.3, 29.3, 23.4, 19.0, 15.5, 13.8, 12.1, 10.8]}, "RPBE": {"bulk": 10.3, "film": [33.1, 26.3, 22.7, 20.4, 17.6, 15.5, 13.7, 12.8, 11.9, 11.2], "line": [61.9, 44.9, 36.4, 31.2, 25.2, 20.6, 17.0, 15.3, 13.5, 12.2]}, "r²SCAN with spin–orbit coupling": {"bulk": 10.0, "film": [32.8, 26.0, 22.4, 20.1, 17.4, 15.2, 13.4, 12.5, 11.6, 10.9], "line": [61.8, 44.8, 36.2, 31.0, 25.0, 20.4, 16.8, 15.0, 13.2, 11.9]}}, "least_and_most_of_the_orientations_tried_in_r²SCAN_uohm_cm": {"film": {"5 nm": [13.6, 25.2], "10 nm": [10.9, 17.8], "20 nm": [9.34, 14.3]}, "line": {"5 nm": [22.2, 36.0], "10 nm": [15.4, 23.3], "20 nm": [11.7, 17.1]}}, "by_top_face_in_r²SCAN_uohm_cm": {"(001), with the current along [100]": {"film": {"5 nm": 13.6, "10 nm": 10.9, "20 nm": 9.34}, "line": {"5 nm": 25.0, "10 nm": 16.1, "20 nm": 11.8}}, "(001), with the current at right angles to [100]": {"film": {"5 nm": 18.5, "10 nm": 14.7, "20 nm": 12.4}, "line": {"5 nm": 35.3, "10 nm": 22.6, "20 nm": 16.1}}, "(100), with the current along [010]": {"film": {"5 nm": 25.2, "10 nm": 17.8, "20 nm": 13.8}, "line": {"5 nm": 35.3, "10 nm": 22.6, "20 nm": 16.1}}, "(100), with the current at right angles to [010]": {"film": {"5 nm": 23.5, "10 nm": 17.5, "20 nm": 14.3}, "line": {"5 nm": 35.0, "10 nm": 23.1, "20 nm": 17.1}}, "(010), with the current along [100]": {"film": {"5 nm": 17.9, "10 nm": 12.9, "20 nm": 10.3}, "line": {"5 nm": 25.0, "10 nm": 16.1, "20 nm": 11.8}}, "(010), with the current at right angles to [100]": {"film": {"5 nm": 23.6, "10 nm": 17.6, "20 nm": 14.3}, "line": {"5 nm": 35.0, "10 nm": 23.1, "20 nm": 17.1}}, "(110), with the current along [1-10]": {"film": {"5 nm": 16.7, "10 nm": 12.9, "20 nm": 11.0}, "line": {"5 nm": 24.4, "10 nm": 16.7, "20 nm": 12.8}}, "(110), with the current at right angles to [1-10]": {"film": {"5 nm": 21.9, "10 nm": 16.9, "20 nm": 14.1}, "line": {"5 nm": 34.8, "10 nm": 23.0, "20 nm": 16.9}}, "(101), with the current along [010]": {"film": {"5 nm": 24.7, "10 nm": 17.6, "20 nm": 13.8}, "line": {"5 nm": 35.4, "10 nm": 22.6, "20 nm": 16.1}}, "(101), with the current at right angles to [010]": {"film": {"5 nm": 23.3, "10 nm": 17.3, "20 nm": 14.2}, "line": {"5 nm": 35.9, "10 nm": 23.3, "20 nm": 17.0}}, "(011), with the current along [100]": {"film": {"5 nm": 17.8, "10 nm": 12.8, "20 nm": 10.2}, "line": {"5 nm": 25.1, "10 nm": 16.2, "20 nm": 11.8}}, "(011), with the current at right angles to [100]": {"film": {"5 nm": 23.3, "10 nm": 17.4, "20 nm": 14.2}, "line": {"5 nm": 35.5, "10 nm": 23.2, "20 nm": 17.0}}, "(111), with the current along [1-10]": {"film": {"5 nm": 16.6, "10 nm": 12.9, "20 nm": 11.0}, "line": {"5 nm": 24.4, "10 nm": 16.8, "20 nm": 12.8}}, "(111), with the current at right angles to [1-10]": {"film": {"5 nm": 22.5, "10 nm": 17.1, "20 nm": 14.1}, "line": {"5 nm": 35.2, "10 nm": 23.1, "20 nm": 16.9}}}, "mean_resistivity_of_a_10_nm_line": {"range_across_methods_as_percent_of_their_mean": 8.0, "over_copper's_in_the_same_functional": {"r²SCAN": 2.48, "PBEsol": 2.37, "RPBE": 2.37, "r²SCAN with spin–orbit coupling": 2.51}}, "mean_resistivity_of_a_5_nm_line": {"range_across_methods_as_percent_of_their_mean": 6.3, "over_copper's_in_the_same_functional": {"r²SCAN": 2.11, "PBEsol": 2.04, "RPBE": 2.02, "r²SCAN with spin–orbit coupling": 2.14}}, "run_times": ["relaxation of the crystal, with no result as it ran out of memory, 3 runs: 218 to 459 s each on 32 vCPUs (AMD EPYC, AMD EPYC 9755).", "r²SCAN relaxation of the crystal, with a search for lower electronic states, in the DFT code (7 atoms): 88 s on one H100.", "PBEsol relaxation of the crystal, with a search for lower electronic states, in the DFT code (7 atoms): 81 s on one H100.", "RPBE relaxation of the crystal, with a search for lower electronic states, in the DFT code (7 atoms): 94 s on one H100.", "r²SCAN phonons and phonon-limited resistivity, in the DFT code (7 atoms): 12,308 s on 32 vCPUs (Intel Xeon).", "PBEsol phonons and phonon-limited resistivity, in the DFT code (7 atoms): 5,047 s on 32 vCPUs (Intel Xeon).", "RPBE phonons and phonon-limited resistivity, in the DFT code (7 atoms): 217 s on one H100.", "r²SCAN with spin–orbit coupling phonons and phonon-limited resistivity, in the DFT code, in which at least one calculation stopped for want of memory: 40,321 s on 32 vCPUs (AMD EPYC).", "r²SCAN with spin–orbit coupling phonons and phonon-limited resistivity, in the DFT code (7 atoms): 4,249 s on one H100."]}